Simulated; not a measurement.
{"formula": "Dy2O2(CN2)", "space_group": "P-3m1", "property": "Bader charges", "method": {"name": "r²SCAN, with Bader's analysis of the density", "program": "our DFT code", "known_error": "In our tests on ten compounds of lanthanides with 4f in the core, our DFT code's charge on the lanthanide was 0.03 to 0.08 e higher than VASP's, and no other element's differed by more."}, "notes": ["A Bader charge is not an oxidation state: in a salt it's usually smaller, and in an alloy it also counts how the atoms share the space.", "Our own script averages the atoms' charges, and gives any maximum of the density on a bond between two like atoms of a non-metal or metalloid to those atoms.", "The remaining notes are on the crystal's structure and ground state.", "Dy is calculated as trivalent, with its 4f electrons held in the core, so their moment and levels are left out. Its PAW file is pslibrary's, regenerated with an added f projector that was set by agreement with VASP.", "The gap in r²SCAN is usually too narrow, but the 4f levels that are left out, above all Pr's and Tb's, can really lie inside a wide gap, and make the real one narrower still."], "values": {"mean_charges_e": {"Dy": 2.18, "C": 1.76, "O": -1.4, "N": -1.66}, "mean_basin_volumes_Å3": {"Dy": 13.8, "C": 7.5, "O": 13.3, "N": 17.6}}, "structure": {"cell": {"a": 3.705, "c": 8.156}, "sites": [["Dy", "2d", "1/3", "2/3", 0.3229], ["C", "1a", 0, 0, 0], ["O", "2d", "1/3", "2/3", 0.6026], ["N", "2c", 0, 0, 0.1504]], "relaxed_in": "r²SCAN", "starting_structure": "a calculated one from the Materials Project"}, "ground_state": {"method": "r²SCAN", "program": "our DFT code", "energy_above_hull_meV_per_atom": 0, "magnetic_order_without_4f_moments": "none"}, "run_times": {"this_property": ["Our DFT code, r²SCAN single point with Bader charges (7 atoms, 500 k-points): 13 s on 4 vCPUs (AMD EPYC)."]}}